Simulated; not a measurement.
{"material": "amorphous Sc₀.₆Mg₀.₄O₁.₃ on GaN", "family": "amorphous insulators on GaN and silicon carbide", "design": {"channel": "GaN", "host": "Sc", "guest": "Mg", "share": 0.4, "nitrogen": 0}, "what": "one cell of amorphous Sc₀.₆Mg₀.₄O₁.₃", "formula": "Mg20Sc30O65", "method": "Quenched from the melt with the learned potential PET-MAD, which also gave the vibrations, and relaxed with its cell in r²SCAN (our DFT code). The gap with vibrations is from one snapshot, so its difference from the gap at rest is noisy. A gap is at Γ. It passes over one filled level for every 20 anions, and up to as many empty ones that are spread over fewer than ten atoms. The optical permittivity is from r²SCAN in VASP.", "check_against_measurements": {"summary": "Barriers for holes were compared with 18 photoemission values from three groups, mostly of simple oxides on GaN. A change of insulator within one group's values was 0.63 eV off, against 1.03 eV for predicting no change, but among the metal oxides alone it was hardly better than predicting no change. Barriers for electrons failed the same check (1.6 eV off, no better than no change), and oxynitrides, the interface's own dipole and the other properties are unchecked.", "properties": {"barrier for holes": {"bar": "missed, with an error in a change of 0.63 eV, where 0.5 was allowed and predicting no change gives 1.03", "least_change_taken_as_resolved": "0.65 eV"}}, "failed": {"barrier for electrons": "an error in a change of 1.63 eV, against a bar of 0.50 and 1.60 for predicting no change"}}, "known_limit": "Against 12 measured cases on GaN and SiC, ten of this method's conduction edges were within about 0.8 eV, as often high as low. MgO's was about 3 eV too low, and that of an oxide of Al and Ti 1.5 eV too high. So a change in the barrier for electrons between insulators was no better than predicting none.", "caveats": ["By our own rule, a cell is partly crystallised if its cations' strongest Bragg peak is over half a perfect crystal's. Glassy ones have 0.15 to 0.4 of it, and some lie between.", "The hybrid's gaps of these glasses can miss those of real films by about 2 eV either way. Silica's is 9.9 eV against a measured 8.9 (Afanas'ev and Stesmans, 2000), and MgO's barriers on GaN are 2.3 eV for holes and 0.1 for electrons, against a measured 1.2 and 2.8 (Supardan and colleagues, 2019)."], "quench_ps": 14.1, "partly_crystallised": true, "density_g_cm3": 3.446, "optical_permittivity_zz": 3.689, "gap_ev": {"r2scan": 4.371, "hse06": 5.421, "dielectric_dependent_pbe0": 6.356, "dielectric_dependent_pbe0_with_vibrations": 6.096}, "cations": {"Mg": {"anions_around": 5.15, "median_bond_angstrom": 2.052}, "Sc": {"anions_around": 5.733, "median_bond_angstrom": 2.1}}, "largest_force_left_ev_angstrom": 0.026, "structure_from_learned_potential": {"lattice_angstrom": [[11.142, 0.0, 0.0], [0.0, 11.142, 0.0], [0.0, 0.0, 11.142]], "sites_fractional": [["O", 0.5021, 0.4574, 0.7879], ["Sc", 0.7921, 0.6119, 0.3206], ["Sc", 0.9108, 0.1368, 0.0493], ["O", 0.046, 0.1933, 0.1559], ["Sc", 0.9458, 0.4178, 0.986], ["O", 0.3247, 0.5472, 0.1985], ["Sc", 0.5811, 0.8745, 0.6788], ["Mg", 0.3587, 0.7301, 0.5758], ["O", 0.4581, 0.3826, 0.0766], ["O", 0.2995, 0.7106, 0.7559], ["O", 0.3828, 0.8488, 0.3903], ["O", 0.2816, 0.5111, 0.9492], ["O", 0.8365, 0.0075, 0.2618], ["O", 0.5466, 0.4107, 0.5465], ["O", 0.0619, 0.6367, 0.806], ["Sc", 0.0564, 0.3382, 0.2701], ["Sc", 0.2211, 0.5492, 0.7837], ["O", 0.0137, 0.9715, 0.0939], ["O", 0.9614, 0.5844, 0.3471], ["Sc", 0.5204, 0.8166, 0.0535], ["Sc", 0.8879, 0.2488, 0.4564], ["Mg", 0.2892, 0.652, 0.0501], ["Sc", 0.6964, 0.1172, 0.615], ["Sc", 0.8342, 0.9402, 0.4292], ["Mg", 0.7467, 0.3361, 0.1878], ["O", 0.1016, 0.9274, 0.726], ["Mg", 0.5445, 0.2605, 0.4341], ["Mg", 0.191, 0.2217, 0.812], ["Mg", 0.2482, 0.41, 0.0942], ["Sc", 0.4401, 0.3391, 0.656], ["O", 0.4595, 0.9017, 0.9043], ["O", 0.2275, 0.0359, 0.5013], ["O", 0.86, 0.5675, 0.9446], ["O", 0.122, 0.5145, 0.6231], ["O", 0.6318, 0.2087, 0.2066], ["Mg", 0.1815, 0.8736, 0.1126], ["O", 0.5149, 0.1745, 0.6044], ["O", 0.5563, 0.7214, 0.5558], ["O", 0.3564, 0.5876, 0.4557], ["Sc", 0.0912, 0.6118, 0.4682], ["O", 0.7552, 0.2429, 0.74], ["Mg", 0.7227, 0.4, 0.5903], ["O", 0.7133, 0.2453, 0.4835], ["O", 0.1621, 0.7245, 0.3049], ["Mg", 0.349, 0.6949, 0.2984], ["O", 0.0075, 0.3861, 0.8279], ["O", 0.2069, 0.002, 0.249], ["O", 0.9844, 0.1339, 0.8865], ["Sc", 0.1419, 0.3449, 0.5684], ["Mg", 0.0233, 0.0445, 0.2695], ["Mg", 0.862, 0.8776, 0.1049], ["Mg", 0.9846, 0.6972, 0.9437], ["O", 0.2523, 0.2577, 0.9749], ["O", 0.9244, 0.3655, 0.5883], ["O", 0.9386, 0.6764, 0.5944], ["Sc", 0.1904, 0.8748, 0.4082], ["O", 0.6576, 0.9516, 0.5231], ["Mg", 0.4083, 0.0786, 0.9268], ["Sc", 0.2109, 0.1338, 0.0949], ["O", 0.553, 0.6342, 0.019], ["O", 0.2578, 0.2863, 0.2324], ["Sc", 0.3708, 0.0686, 0.6037], ["Sc", 0.0445, 0.9669, 0.8956], ["O", 0.6697, 0.0135, 0.7723], ["O", 0.4292, 0.1315, 0.3509], ["Sc", 0.3999, 0.9801, 0.2555], ["Mg", 0.9336, 0.2473, 0.7437], ["O", 0.3104, 0.2983, 0.5041], ["O", 0.0903, 0.1985, 0.6686], ["O", 0.7096, 0.5112, 0.1794], ["O", 0.5141, 0.2147, 0.8916], ["O", 0.8822, 0.7057, 0.156], ["Sc", 0.4604, 0.2439, 0.1926], ["O", 0.7538, 0.0498, 0.0137], ["Mg", 0.6804, 0.0462, 0.1819], ["O", 0.18, 0.7583, 0.5414], ["Sc", 0.3204, 0.4362, 0.3674], ["O", 0.3135, 0.0868, 0.7698], ["O", 0.5671, 0.9176, 0.2262], ["Sc", 0.5776, 0.8171, 0.3926], ["O", 0.7628, 0.7743, 0.4051], ["O", 0.0682, 0.4592, 0.123], ["O", 0.4047, 0.8989, 0.6479], ["Sc", 0.9484, 0.5198, 0.7103], ["O", 0.8776, 0.0792, 0.5561], ["Sc", 0.7397, 0.6409, 0.0525], ["O", 0.8819, 0.3291, 0.2969], ["O", 0.1411, 0.442, 0.3992], ["Mg", 0.2506, 0.1703, 0.3807], ["O", 0.7246, 0.5432, 0.4678], ["Sc", 0.6826, 0.1717, 0.8863], ["O", 0.4929, 0.3928, 0.3134], ["O", 0.8197, 0.2943, 0.0244], ["O", 0.1233, 0.7187, 0.0507], ["O", 0.0168, 0.9363, 0.4224], ["O", 0.2771, 0.3654, 0.7425], ["Sc", 0.0629, 0.0465, 0.5793], ["Mg", 0.6178, 0.5855, 0.8014], ["Sc", 0.7562, 0.6746, 0.5892], ["Mg", 0.0734, 0.7604, 0.6807], ["O", 0.5435, 0.6619, 0.3009], ["Mg", 0.5407, 0.559, 0.457], ["O", 0.2171, 0.9773, 0.9644], ["O", 0.067, 0.2006, 0.4102], ["Sc", 0.4074, 0.3702, 0.9088], ["O", 0.7021, 0.8184, 0.0402], ["O", 0.6804, 0.7549, 0.7654], ["Sc", 0.0475, 0.6341, 0.1971], ["Sc", 0.3046, 0.8883, 0.8044], ["Mg", 0.7435, 0.8908, 0.8818], ["O", 0.3535, 0.8001, 0.134], ["O", 0.3951, 0.0916, 0.1059], ["Sc", 0.5178, 0.5221, 0.1748], ["O", 0.7602, 0.5327, 0.7045], ["O", 0.9112, 0.8498, 0.9117]]}, "structure_after_r2scan": {"lattice_angstrom": [[10.855, -0.006, -0.404], [-0.006, 10.973, -0.081], [-0.404, -0.081, 11.646]], "sites_fractional": [["O", 0.6033, 0.4918, 0.8675], ["Sc", 0.7729, 0.6082, 0.3084], ["Sc", 0.9317, 0.0871, 0.0426], ["O", 0.026, 0.1775, 0.1667], ["Sc", 0.9721, 0.3874, 0.9662], ["O", 0.3084, 0.5493, 0.2036], ["Sc", 0.5914, 0.8749, 0.656], ["Mg", 0.3658, 0.7212, 0.5726], ["O", 0.4302, 0.3762, 0.0885], ["O", 0.3118, 0.7107, 0.7414], ["O", 0.3862, 0.8551, 0.377], ["O", 0.2724, 0.5339, 0.9517], ["O", 0.8223, 0.0642, 0.3261], ["O", 0.5519, 0.423, 0.5902], ["O", 0.0729, 0.6359, 0.792], ["Sc", 0.0422, 0.336, 0.2608], ["Sc", 0.2405, 0.5496, 0.7778], ["O", 0.9605, 0.9394, 0.1564], ["O", 0.9495, 0.5929, 0.3392], ["Sc", 0.5156, 0.8106, 0.0595], ["Sc", 0.8605, 0.2296, 0.4266], ["Mg", 0.275, 0.6635, 0.0656], ["Sc", 0.6896, 0.1223, 0.6156], ["Sc", 0.8344, 0.9444, 0.4482], ["Mg", 0.7545, 0.323, 0.1557], ["O", 0.1213, 0.9241, 0.7159], ["Mg", 0.5031, 0.2734, 0.4742], ["Mg", 0.2088, 0.2608, 0.823], ["Mg", 0.2399, 0.4157, 0.0916], ["Sc", 0.5412, 0.341, 0.7398], ["O", 0.4517, 0.9092, 0.9258], ["O", 0.2401, 0.0376, 0.5068], ["O", 0.8599, 0.553, 0.9337], ["O", 0.1495, 0.5002, 0.6161], ["O", 0.6322, 0.2038, 0.1742], ["Mg", 0.1346, 0.8814, 0.1286], ["O", 0.5082, 0.1824, 0.628], ["O", 0.5531, 0.727, 0.5442], ["O", 0.35, 0.5886, 0.4469], ["Sc", 0.0936, 0.6174, 0.4541], ["O", 0.7404, 0.2618, 0.7318], ["Mg", 0.7348, 0.4003, 0.5703], ["O", 0.6922, 0.2435, 0.4847], ["O", 0.1501, 0.73, 0.3021], ["Mg", 0.3384, 0.6956, 0.3018], ["O", 0.023, 0.3735, 0.8045], ["O", 0.2009, 0.0085, 0.258], ["O", 0.9266, 0.1148, 0.8543], ["Sc", 0.1304, 0.3321, 0.5359], ["Mg", 0.0072, 0.0483, 0.2886], ["Mg", 0.8365, 0.8419, 0.075], ["Mg", 0.9882, 0.6839, 0.9238], ["O", 0.1643, 0.283, 0.9858], ["O", 0.9319, 0.3479, 0.5689], ["O", 0.9615, 0.6714, 0.5746], ["Sc", 0.1974, 0.8814, 0.4066], ["O", 0.6583, 0.9562, 0.5199], ["Mg", 0.4433, 0.0962, 0.9408], ["Sc", 0.1989, 0.1532, 0.1014], ["O", 0.5022, 0.6217, 0.0499], ["O", 0.2437, 0.2893, 0.2331], ["Sc", 0.3465, 0.1079, 0.6408], ["Sc", 0.0291, 0.9699, 0.8523], ["O", 0.677, 0.0119, 0.7646], ["O", 0.4332, 0.128, 0.3402], ["Sc", 0.3937, 0.9758, 0.2383], ["Mg", 0.9323, 0.2357, 0.7151], ["O", 0.3069, 0.2927, 0.4862], ["O", 0.1364, 0.1993, 0.6649], ["O", 0.6886, 0.4903, 0.1709], ["O", 0.5542, 0.2247, 0.8895], ["O", 0.8415, 0.6816, 0.1495], ["Sc", 0.4671, 0.2411, 0.2085], ["O", 0.7549, 0.0196, 0.0225], ["Mg", 0.6959, 0.0451, 0.1906], ["O", 0.1929, 0.7618, 0.5316], ["Sc", 0.3056, 0.4323, 0.3618], ["O", 0.3127, 0.0934, 0.8104], ["O", 0.5749, 0.9113, 0.2137], ["Sc", 0.5756, 0.8205, 0.3883], ["O", 0.764, 0.7761, 0.4048], ["O", 0.0506, 0.4579, 0.1233], ["O", 0.4123, 0.9243, 0.6599], ["Sc", 0.9774, 0.506, 0.6839], ["O", 0.8843, 0.0862, 0.5783], ["Sc", 0.7126, 0.5948, 0.0336], ["O", 0.8674, 0.3335, 0.2916], ["O", 0.1257, 0.4427, 0.39], ["Mg", 0.2546, 0.1568, 0.375], ["O", 0.7197, 0.5388, 0.4562], ["Sc", 0.7228, 0.1647, 0.8837], ["O", 0.4874, 0.3924, 0.3335], ["O", 0.8388, 0.2728, 0.0111], ["O", 0.1008, 0.7178, 0.0578], ["O", 0.0185, 0.9381, 0.4342], ["O", 0.3566, 0.3863, 0.7906], ["Sc", 0.0738, 0.0485, 0.5735], ["Mg", 0.723, 0.5945, 0.8018], ["Sc", 0.7738, 0.6738, 0.5685], ["Mg", 0.1019, 0.7526, 0.6679], ["O", 0.5438, 0.6586, 0.3068], ["Mg", 0.5351, 0.5502, 0.4662], ["O", 0.118, 0.011, 0.002], ["O", 0.059, 0.1957, 0.4095], ["Sc", 0.4468, 0.4603, 0.9434], ["O", 0.6824, 0.7714, 0.9878], ["O", 0.7179, 0.7594, 0.7307], ["Sc", 0.0228, 0.633, 0.1914], ["Sc", 0.3238, 0.8942, 0.796], ["Mg", 0.7397, 0.88, 0.8662], ["O", 0.3397, 0.8164, 0.1351], ["O", 0.381, 0.103, 0.1002], ["Sc", 0.5041, 0.5166, 0.1984], ["O", 0.7966, 0.5298, 0.6755], ["O", 0.9155, 0.8487, 0.9122]]}, "run_times": ["r²SCAN and HSE06 on the channel's crystal in our DFT code (4 atoms): 11 s on 16 vCPUs (Intel Xeon).", "melt, quench and vibrations of the glass with PET-MAD, 6 runs (115 atoms): 2,374 to 2,617 s each on 4 vCPUs (AMD EPYC).", "r²SCAN relaxation of the glass in our DFT code, 6 runs (115 atoms): 91 to 563 s each on 16 vCPUs (AMD EPYC, Intel Xeon).", "levels of the glass in our DFT code, once with HSE06 and twice with dielectric-dependent PBE0, 6 runs (115 atoms): 310 to 725 s each on 16 vCPUs (AMD EPYC, Intel Xeon).", "melt and quench of the insulator on the channel with PET-MAD, 10 runs (292 atoms): 1,221 to 3,760 s each on 16 vCPUs (AMD EPYC).", "r²SCAN relaxation of the stack in our DFT code, 10 runs (382 atoms): 270 to 873 s each on 16 vCPUs (AMD EPYC, Intel Xeon)."]}